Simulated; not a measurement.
{"formula": "LiCdAs", "space_group": "F-43m", "property": "Pockels effect", "method": {"name": "r²SCAN perturbation theory for χ⁽²⁾, the Raman tensors, the Born charges and the vibrations at Γ, in a clamped cell at 0 K and at low optical frequency", "program": "The DFT code, with our own scripts for combining those by Veithen, Gonze and Ghosez's formula", "known_error": "The error of these figures isn't known, since our tests against measurement counted no such run."}, "notes": ["A direction in square brackets is a lattice vector's."], "caution": "Some of these results are doubtful; see the notes after them.", "structure": {"cell": {"a": 6.278}, "sites": [["Li", "4a", 0, 0, 0], ["Cd", "4b", 0.5, 0.5, 0.5], ["As", "4c", 0.25, 0.25, 0.25]], "relaxed_in": "r²SCAN", "starting_structure": "a calculated one from the Materials Project"}, "values": {"largest_r_pm_per_V": null, "largest_n3r_pm_per_V": null, "largest_n3r_over_the_permittivity_along_the_field_pm_per_V": null}, "ground_state": {"method": "r²SCAN", "program": "dft", "energy_above_hull_meV_per_atom": 0, "magnetic_order": "none"}, "notes_on_the_results": {"notes": ["This run failed a check, so its figures are only in these notes, as calculated, and aren't given as values. In r²SCAN the least direct gap is only 0.44 eV, under our limit of 0.7 eV, below which a response of third order depends strongly on the gap, and may not be converged.", "The electrons' response keeps r²SCAN's own gap, which is about 0.4 eV on its k-mesh, though a mesh can miss the band edges. The cell is clamped, as above its acoustic resonances, so the part that a piezoelectric strain adds is left out.", "r in pm/V, with its electrons' and its ions' parts in brackets, and x, y and z along a, b and c: r₄₁ = +11.9 (+8.05, +3.88), and symmetry gives the rest.", "The largest coefficient for any polarisation of the light and direction of the field is 13.8 pm/V, for light polarised along [111] and a field along [111]. The clamped permittivity along that field is 19.3.", "Of that coefficient, taken as positive, the electrons give +9.29 pm/V and the ions +4.48. The ions' largest parts come from the vibrations at 264 cm⁻¹ (+2.81 pm/V, with its kinetic energy 96% on Li) and 153 cm⁻¹ (+1.67 pm/V, with 59% on As and 41% on Cd).", "The electrons' refractive index n at low frequency is 3.405. A field E changes the refractive index n by −n³rE/2.", "The product n³r reaches 544 pm/V, for about the same light and field as r.", "The ratio of n³r to the clamped permittivity along the field reaches 28.2 pm/V, for about the same light and field as r.", "The remaining notes are on the crystal's structure and ground state.", "Learned potentials relaxed some other structures of this formula and put them higher, and DFT didn't calculate them, so one may still be lower.", "In r²SCAN, a gap as narrow as this crystal's is often half the real one, or less."]}, "run_times": {"this_property": ["r²SCAN DFPT Raman tensors and χ⁽²⁾ with their ground state (3 atoms, 5×5×5 k-mesh, 10×10×10 k-mesh for the density and further k-points of its own for the field's response): 56 s on 16 vCPUs (AMD EPYC).", "r²SCAN DFPT Γ-point phonons, permittivity and Born charges with their ground state (3 atoms, 9×9×9 k-mesh, further k-points of its own for the field's response): 29 s on 4 vCPUs (AMD EPYC).", "Together these used 17 vCPU-minutes."]}}